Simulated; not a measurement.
{"formula": "Sc2PdGa9", "space_group": "P4/mmm", "property": "electric field gradients and quadrupole couplings", "method": {"name": "r²SCAN", "program": "our DFT code", "known_error": "In our tests on 74 crystals, 83 quadrupole couplings of various elements lay typically 10% from the measured ones, and within 25% four times in five, though small ones can be far off."}, "notes": ["The gradients are for atoms at rest. Vzz is the tensor's principal value of largest size. A coupling is the size of eQVzz/h, for the isotope's tabulated quadrupole moment Q (Stone, IAEA, INDC(NDS)-0833, 2021). A site's number counts its element's sites in the structure's order.", "The gradient at Pd is what is left of large parts that cancel. In our repeats of gradients over 0.3 × 10²¹ V/m² that passed our other checks, our DFT code's and VASP's sizes differed by over a quarter at 3 of 36 sites of Pd and 12 of 55 of Pt."], "caution": "Some of these results are doubtful; see the notes after them.", "structure": {"cell": {"a": 4.045, "c": 12.138}, "sites": [["Sc", "2g", 0, 0, 0.3295], ["Pd", "1a", 0, 0, 0], ["Ga", "1c", 0.5, 0.5, 0], ["Ga", "2e", 0, 0.5, 0.5], ["Ga", "2h", 0.5, 0.5, 0.3365], ["Ga", "4i", 0, 0.5, 0.1545]], "relaxed_in": "r²SCAN", "starting_structure": "a calculated one from the Alexandria database"}, "values": {"sites": {"Sc": {"Vzz_1e21_V_per_m2": null}, "Pd": {"Vzz_1e21_V_per_m2": 0.89, "asymmetry": 0.0, "isotope": "105Pd", "quadrupole_coupling_size_MHz": 14.2, "highest_NQR_line_MHz": 4.25}, "Ga1": {"Vzz_1e21_V_per_m2": -3.91, "asymmetry": 0.0, "Vzz_axis": "along c", "isotope": "69Ga", "quadrupole_coupling_size_MHz": 16.2, "highest_NQR_line_MHz": 8.08}, "Ga2": {"Vzz_1e21_V_per_m2": 5.72, "asymmetry": 0.31, "Vzz_axis": "at right angles to c", "isotope": "69Ga", "quadrupole_coupling_size_MHz": 23.6, "highest_NQR_line_MHz": 12.0}, "Ga3": {"Vzz_1e21_V_per_m2": 7.65, "asymmetry": 0.0, "Vzz_axis": "along c", "isotope": "69Ga", "quadrupole_coupling_size_MHz": 31.6, "highest_NQR_line_MHz": 15.8}, "Ga4": {"Vzz_1e21_V_per_m2": 3.26, "asymmetry": 0.09, "Vzz_axis": "at right angles to c", "isotope": "69Ga", "quadrupole_coupling_size_MHz": 13.5, "highest_NQR_line_MHz": 6.75}}}, "ground_state": {"method": "r²SCAN", "program": "our DFT code", "energy_above_hull_meV_per_atom": 76, "magnetic_order": "none"}, "notes_on_the_results": {"notes": ["In 10²¹ V/m², Vzz comes out as +0.14 (asymmetry 0.00) at Sc. That isn't given as a value, since it changes much with the k-points.", "At Ga4, a coarser mesh of k-points changes the gradient by 5%.", "By Löwdin's projections, Ga1's p orbital along the axis of Vzz holds 0.73 electrons, and the two across it 0.70 each on average; Ga2's p orbital along the axis of Vzz holds 0.62 electrons, and the two across it 0.77 each on average; Ga3's p orbital along the axis of Vzz holds 0.56 electrons, and the two across it 0.76 each on average. These counts move charge from anions to cations, so they compare only between sites with like neighbours, and to about 0.03 electron. In our tests an imbalance of under 0.2 electron followed the gradient poorly.", "At Pd, a coarser mesh of k-points may change the gradient by up to a quarter, or by 0.04 × 10²¹ V/m² where it is small."]}, "run_times": {"this_property": ["Our DFT code, r²SCAN single point with electric field gradients (12 atoms, 968 k-points): 14 s on 16 vCPUs (Intel Xeon).", "Our DFT code, r²SCAN single point with electric field gradients (12 atoms, 432 k-points): 35 s on 4 vCPUs (Intel Xeon).", "Our DFT code, r²SCAN single point (12 atoms, 432 k-points): 38 s on 4 vCPUs (Intel Xeon).", "Together these used 8.6 vCPU-minutes."]}}